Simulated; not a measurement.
{"property": "capture of carriers at a defect's level", "host": "wurtzite GaN", "formula": "GaN", "space_group": "P6_3mc", "defect": "Fe on a site of Ga next to Li on a site of Ga", "symbol": "Fe_Ga–Li_Ga", "level": "(-1/-2)", "series": ["Capture at the levels of Fe_Ga–Li_Ga in wurtzite GaN", "Capture at the (-1/-2) level of Fe_Ga in wurtzite GaN, alone and with a neighbouring defect", "Capture at the (-1/-2) level of Li_Ga in wurtzite GaN, alone and with a neighbouring defect"], "method": "Every value is calculated by DFT, and not measured, in our plane-wave PAW DFT code. Each is under its method's name: the screened hybrid HSE06; DD-r²SCAN, which is r²SCAN with a share of 1/ε∞ = 0.184 of unscreened exact exchange; the middle-range hybrid HISS; or plain r²SCAN, whose gap is too narrow. The cell has 156 sites, on r²SCAN's lattice, with one mean-value k-point and smooth cutoffs centred on 480 eV (HSE06 and HISS) and 510 eV (DD-r²SCAN and r²SCAN). Each charge's start came from a search of many sites, shapes and spins in r²SCAN and HSE06, on an earlier build. HSE06 relaxed those starts. To find two states that a downhill path joins, one charge's structure is then given the other charge and relaxed. Each method relaxed both states at those spins, and followed each along the line through the minima, with closed shells kept unpolarised. Lower electronic states were searched for at both minima's structures, and not at the other points. The points take a looser SCF tolerance than the default, which moved a test's energy by under 0.2 meV. Where the carrier leaves its orbital on the defect, the difference of the two curves is extended as a straight line. Levels have Kumagai and Oba's correction (Phys. Rev. B 89, 195205), and count from that method's own band edges. The ions beyond the cell are added, as a second vibration that a point charge displaces, to the relaxation energies, Huang–Rhys factors, light, barriers and cross-sections. Cross-sections follow Alkauskas, Yan and Van de Walle (Phys. Rev. B 90, 075202), on each method's anharmonic curves. All take HSE06's electron–phonon coupling with the bands within 26 meV of the edge, uncorrected for the cell's charge, and a point charge's Sommerfeld factor at HSE06's harmonic mean mass. That analysis is by our own code. There is no spin–orbit coupling, dispersion term, vibrational entropy or narrowing of the gap by vibrations.", "lab_check": {"result": "This kind missed most of the marks that were set before it was compared with measurements. Only its levels passed. The figures are HSE06's, mostly for Si, Ge and GaN, and no gate oxide or silicon nitride was checked.", "levels": "Passed in HSE06 and DD-r²SCAN, and missed in the other two. 55 of 57 were found, and missed by 0.13 eV on average (10% of the gap), and by up to 0.67. DD-r²SCAN's missed by 0.13, HISS's by 0.18 and r²SCAN's by 0.28. Differences within a host missed by 0.14 eV, which is 90% of their mean size, though those over 0.2 eV had the right sign in 93% of pairs. The only three in oxides (Ga₂O₃ and ZnO) were all about 0.4 eV too shallow (34 to 71% of their depth). HSE06's gaps of GaN and AlN are 8% too narrow, and the other hybrids' 5 to 16% too wide. Oxides' gaps may be further off.", "relaxation_energies": "Missed. 20 were too large by 0.17 eV on average (53% of the measured mean), as an offset and not a factor, and the other hybrids' were larger still. In GaN about 0.07 eV of that comes from how the measured ones are defined. Changes within a host were good to 28%, and those over 0.1 eV had the right sign in 96% of pairs. Ten phonon energies were 37% too low, largely as they leave out the ions beyond the cell.", "light": "Missed. All 16 energies were too low, by 0.45 eV on average (17%; DD-r²SCAN's missed by 12% and HISS's by 11%) and by up to 1.3 in ZnO, though changes over 0.2 eV within a host all had the right sign. Ten widths in GaN were within 11% on average, but their order was unreliable.", "cross_sections": "Missed badly. 30 of 44 got a value. The 16 that release under three times their relaxation energy were off by a median factor of 10, and by up to 10⁵. The other 14 were off by a median factor of about 6,000, and by up to 10¹⁰ or more, nearly all too low, as were all 7 at attractive centres.", "barriers": "Missed. The cross-sections' own had a value for only 11, which missed by 0.02 eV on average, or as much as their size. Of the 16 classical barriers on the curves, 8 were under 0.1 eV, and the rest were 0.12 to 2.3 eV. So a high barrier or a small cross-section here doesn't show that the real capture is slow."}, "known_error": "A random sample, of 69 levels of 25 defects, was repeated in HSE06 in a cell about twice as large, at one k-point. In gaps over 2 eV the levels moved by 0.3% of the gap on average, the relaxation energies by 1.5% of their mean and the barriers by 5% of theirs. In narrower gaps those were 1.3%, 7% and 27%, the last mostly in a few cases. Cross-sections typically moved under twofold, but at worst by over 10⁵ (in Ge). By the later, fuller set of those repeats, about one in nine distances between the minima, and one in seven Huang–Rhys factors, moved by 10% or more. Searching 26 crossings in all coordinates changed their barriers by about 20% of their mean, and lowered 5 by over 0.1 eV. In a small cell, VASP's HSE06 repeated 172 sums of the two relaxation energies to 0.3% of their mean in the wider gaps, and to 0.5% in the narrower. In one more it ended in another electronic state, and was 55% higher. A barrier that rests on an extended curve is rough. Searching 61 defects again, with three times the random moves, found a lower state at 7 of their 183 stable charges (4%).", "definitions": "Q is the mass-weighted distance along the straight line from the higher charge's minimum (x = 0) to the lower's (x = 1). A charge's relaxation energy is its energy at the other's structure above its own minimum. Its phonon energy is from the cell's curvature along Q about that minimum, and its Huang–Rhys factor counts the phonons in its relaxation. A barrier on the curves is the least classical energy at which the two states meet, with the carrier at its band's edge. Tunnelling or a crossing off the line can make a real activation energy far lower, and a repulsive centre's field adds to it. Marcus's is (released − λ)²/4λ, for the mean relaxation energy λ, where the two are within twofold. A capture is inverted if it releases more than the final charge's relaxation energy. Light's energies are vertical ones, between the level and that band's edge. They're given where they lie in the gap and both charges keep the carrier on the defect, and don't show that it glows. A width is at half height, for a Gaussian. It takes one vibration along the line for all those in the cell, and so is narrower than they would give wherever soft and stiff ones both take part. A cross-section is for direct capture by many phonons alone, into one final structure, and is the coefficient over √(3kT/m), with the density-of-states mass. It leaves out capture through excited or hydrogen-like states, other vibrations, Auger capture and light, so a real one can be far larger. The carrier is taken to be in its band, though many oxides trap holes by themselves. A host's atom between the sites, with an empty site beside it, has sometimes just swung aside by about 1 Å, with its bonds whole. A small v is a vacancy.", "notes_with_values_in_HSE06_unless_they_name_another_method": ["Some of these results are doubtful; see the notes after them."], "band_gap_eV": {"HSE06": 3.21, "DD-r²SCAN": 3.69, "HISS": 4.06, "r²SCAN": 2.36}, "level_above_valence_band_eV": {"HSE06": 1.29, "DD-r²SCAN": 1.53, "HISS": 1.64, "r²SCAN": 1.1}, "distance_between_the_minima_u½Å": {"HSE06": 1.29, "DD-r²SCAN": 1.41, "HISS": 1.59, "r²SCAN": 1.08}, "longest_move_of_an_atom_Å": {"HSE06": 0.18, "DD-r²SCAN": 0.21, "HISS": 0.25, "r²SCAN": 0.1}, "part_of_each_relaxation_energy_from_ions_beyond_the_cell_eV": 0.14, "states": [{"charge": -1, "net_spin_μB": 4, "structure_in_HSE06": "One Fe lies on a 4-fold site of Ga, with 4 N at 1.87 to 1.96 Å. One Li lies on a 4-fold site of Ga, with 4 N at 1.96 to 2.35 Å. Those two atoms are 3.30 Å apart.", "relaxation_energy_eV": {"HSE06": 0.46, "DD-r²SCAN": 0.51, "HISS": 0.65, "r²SCAN": 0.37}, "phonon_energy_meV": {"HSE06": 41, "DD-r²SCAN": 40, "HISS": 40, "r²SCAN": 44}, "Huang_Rhys_factor": {"HSE06": 9.4, "DD-r²SCAN": 11.0, "HISS": 14.0, "r²SCAN": 6.8}}, {"charge": -2, "net_spin_μB": 5, "structure_in_HSE06": "One Fe lies on a 4-fold site of Ga, with 4 N at 1.88 to 2.02 Å. One Li lies on a 4-fold site of Ga, with 4 N at 2.03 to 2.08 Å. Those two atoms are 3.13 Å apart.", "relaxation_energy_eV": {"HSE06": 0.54, "DD-r²SCAN": 0.6, "HISS": 0.71, "r²SCAN": 0.49}, "phonon_energy_meV": {"HSE06": 47, "DD-r²SCAN": 46, "HISS": 46, "r²SCAN": 50}, "Huang_Rhys_factor": {"HSE06": 10.0, "DD-r²SCAN": 11.0, "HISS": 14.0, "r²SCAN": 8.5}}], "electron_capture": {"reaction": "Fe_Ga–Li_Ga(-1) + e⁻ → Fe_Ga–Li_Ga(-2)", "centre": "repulsive", "energy_released_eV": {"HSE06": 1.92, "DD-r²SCAN": 2.16, "HISS": 2.42, "r²SCAN": 1.26}, "Marcus's_barrier_eV": {"HSE06": 1.0, "DD-r²SCAN": 1.16, "HISS": 1.12, "r²SCAN": 0.4}, "emitted_light_eV": {"HSE06": 1.38, "DD-r²SCAN": 1.56, "HISS": 1.71, "r²SCAN": 0.77}, "its_width_at_0_K_eV": {"HSE06": 0.42, "DD-r²SCAN": 0.43, "HISS": 0.45, "r²SCAN": 0.43}, "absorbed_light_that_frees_the_carrier_eV": {"HSE06": 2.38, "DD-r²SCAN": 2.66, "HISS": 3.07, "r²SCAN": 1.63}, "doubts_on_the_cross_section": "In HSE06 the capture releases over three times its relaxation energy, where one vibration gives far too little, and other routes usually take over.", "direct_multiphonon_cross_section_at_300_K_cm²": {"HSE06": "under 1e-24", "DD-r²SCAN": "under 1e-24", "HISS": "under 1e-24", "r²SCAN": 1.6e-21}, "in_HSE06": {"coupling_eV_per_u½Å": 0.0018, "coupling_taken_at": "Fe_Ga–Li_Ga(-2)", "Sommerfeld_factor_at_300_K": 0.034}}, "hole_capture": {"reaction": "Fe_Ga–Li_Ga(-2) + h⁺ → Fe_Ga–Li_Ga(-1)", "centre": "attractive", "energy_released_eV": {"HSE06": 1.29, "DD-r²SCAN": 1.53, "HISS": 1.64, "r²SCAN": 1.1}, "barrier_rests_on_an_extended_curve_in": "HSE06, DD-r²SCAN and HISS", "Marcus's_barrier_eV": {"HSE06": 0.31, "DD-r²SCAN": 0.43, "HISS": 0.34, "r²SCAN": 0.27}, "emitted_light_eV": {"HSE06": 0.83, "DD-r²SCAN": 1.03, "HISS": 0.99, "r²SCAN": 0.73}, "its_width_at_0_K_eV": {"HSE06": 0.36, "DD-r²SCAN": 0.37, "HISS": 0.42, "r²SCAN": 0.33}, "absorbed_light_that_frees_the_carrier_eV": {"HSE06": 1.84, "DD-r²SCAN": 2.13, "HISS": 2.35, "r²SCAN": 1.59}, "doubts_on_the_cross_section": "An attractive centre often captures much faster through its hydrogen-like states.", "direct_multiphonon_cross_section_at_300_K_cm²": {"HSE06": 1.7e-16, "DD-r²SCAN": 8.6e-18, "HISS": 1e-16, "r²SCAN": 1.3e-16}, "its_range_among_the_hybrids_in_decades": 1.3, "in_HSE06": {"coupling_eV_per_u½Å": 0.052, "coupling_taken_at": "Fe_Ga–Li_Ga(-1)", "Sommerfeld_factor_at_300_K": 23.0, "coefficient_at_300_K_cm³_per_s": 1.7e-09, "cross_section_cm²": {"150 K": 1.8e-16, "450 K": 2.8e-16}, "its_activation_energy_near_300_K_eV": 0.02}}, "agreement_between_methods": {"the_level_lies": {"in the gap's lower half": "HSE06, DD-r²SCAN, HISS and r²SCAN"}, "the_lower_barrier_on_the_curves_is": {"the hole's": "HSE06, DD-r²SCAN and HISS", "the electron's": "r²SCAN"}, "the_electron's_capture_is": {"inverted": "HSE06, DD-r²SCAN, HISS and r²SCAN"}, "the_hole's_capture_is": {"inverted": "HSE06, DD-r²SCAN, HISS and r²SCAN"}, "range_of_λ_among_the_hybrids_as_percent_of_its_mean": 30}, "atoms_in_HSE06": {"orbital_that_takes_the_carrier": "By Löwdin's projections at x = 0.5 and one k-point, which can make like atoms differ, it has 56% on N1 (mostly p), 11% on N2 (mostly p) and 8% on Fe1 (mostly d), and 3% on the half of the atoms that is furthest from the defect.", "bonds_and_near_distances_that_change_most_Å_from_-1_to_-2": ["N1–Li1 2.354 → 2.078", "N5–Li1 1.963 → 2.032", "N2–Fe1 1.950 → 2.016", "Ga2–N1 1.947 → 1.884", "N1–Ga1 1.947 → 1.884", "N6–Li1 1.978 → 2.033"], "columns": "atom | place at x = 0, in Å from the defect's middle | move to x = 1, in Å | moments at x = 0 and 1, in μB | Bader charges likewise", "nearest_atoms": ["Fe1 | -0.79 0.45 1.38 | 0.02 -0.01 -0.02 | 3.86 4.02 | 1.61 1.59", "Li1 | 0.79 -0.45 -1.38 | 0.02 -0.01 0.18 | -0.01 0.01 | 0.87 0.87", "N1 | 0.79 -0.46 0.97 | 0.02 -0.01 -0.09 | -0.40 0.24 | -1.32 -1.67", "N2 | -0.78 0.45 3.33 | -0.02 0.01 0.05 | 0.07 0.13 | -1.62 -1.69", "N3 | -0.79 2.31 0.76 | 0.01 0.02 -0.01 | 0.17 0.14 | -1.67 -1.69", "N4 | -2.40 -0.47 0.76 | -0.01 -0.01 -0.01 | 0.17 0.14 | -1.67 -1.69", "N5 | -0.87 0.50 -1.85 | 0.00 0.00 0.00 | 0.00 0.00 | -1.74 -1.73", "N6 | 2.46 0.49 -1.84 | 0.01 0.01 -0.01 | -0.02 0.00 | -1.73 -1.73", "N7 | 0.81 -2.38 -1.84 | 0.00 -0.01 -0.01 | -0.02 0.00 | -1.73 -1.73", "Ga1 | 0.81 -2.36 1.41 | 0.00 0.07 -0.03 | 0.00 0.03 | 1.69 1.68", "Ga2 | 2.44 0.48 1.41 | -0.06 -0.04 -0.03 | 0.00 0.03 | 1.69 1.68"]}, "curves_in_HSE06": {"columns": "x | Q in u½Å | the cell's energy in eV above its own minimum, of Fe_Ga–Li_Ga(-1) | of Fe_Ga–Li_Ga(-2). Brackets mark a point that the curve leaves out, as one charge's electrons are changing their state there or before it, and a dash one that wasn't obtained.", "points": ["-2.82 | -3.64 | 2.597 | 5.053", "-2.06 | -2.66 | 1.397 | 3.349", "-1.35 | -1.74 | 0.599 | 2.034", "-0.65 | -0.84 | 0.141 | 1.047", "0.00 | 0.00 | 0.000 | 0.400", "0.25 | 0.32 | 0.021 | 0.229", "0.50 | 0.64 | 0.082 | 0.104", "0.75 | 0.97 | 0.183 | 0.026", "1.00 | 1.29 | 0.320 | 0.000", "1.58 | 2.03 | (0.650) | 0.155", "2.12 | 2.73 | – | 0.632", "2.61 | 3.37 | – | 1.445", "3.08 | 3.97 | – | 2.664"]}, "host_crystal": {"primitive_cell_Å": ["3.1839 0.0000 0.0000", "-1.5920 2.7574 0.0000", "0.0000 0.0000 5.1846"], "supercell_matrix": [[3, -1, 1], [-2, -3, 2], [1, -2, -2]], "nearest_image_Å": 12.6, "means_over_directions_in_r²SCAN": {"optical_permittivity": 5.43, "static_permittivity": 9.95, "mean_longitudinal_optical_phonon_meV": 91}, "masses_of_one_band_and_valley_in_HSE06": {"electron": {"density_of_states": 0.2, "harmonic_mean": 0.2}, "hole": {"density_of_states": 1.4, "harmonic_mean": 0.51}}}, "notes_on_the_results": {"notes_with_values_in_HSE06_unless_they_name_another_method": ["This Fe_Ga–Li_Ga(-1) lies 0.04 eV above the lowest that was found at that charge. The level between the two charges' lowest states is at 1.34 eV from the valence band's edge.", "Fe_Ga–Li_Ga(-1) has opposed moments, and may be a broken-symmetry stand-in for its true spin state."]}, "run_times": ["HSE06 relaxation and search for lower electronic states in our DFT code, 3 runs (156 atoms): 26 to 46 s each on one H100.", "HSE06 in our DFT code: both charges' relaxations, the points of both curves, and the searches for lower electronic states (156 atoms): 230 s on one H100.", "HSE06 relaxation of the perfect supercell, and band edges in the primitive cell, in our DFT code (156 atoms): 19 s on one H200.", "HSE06 electron–phonon couplings with the band edges in our DFT code (156 atoms): 162 s on one H100.", "DD-r²SCAN in our DFT code: both charges' relaxations, the points of both curves, and the searches for lower electronic states (156 atoms): 296 s on one H100.", "DD-r²SCAN relaxation of the perfect supercell, and band edges in the primitive cell, in our DFT code (156 atoms): 17 s on one H200.", "HISS in our DFT code: both charges' relaxations, the points of both curves, and the searches for lower electronic states (156 atoms): 339 s on one H100.", "HISS relaxation of the perfect supercell, and band edges in the primitive cell, in our DFT code (156 atoms): 28 s on one H200.", "r²SCAN in our DFT code: both charges' relaxations, the points of both curves, and the searches for lower electronic states (156 atoms): 1,353 s on 32 vCPUs (AMD EPYC 9755).", "r²SCAN relaxation of the perfect supercell, and band edges in the primitive cell, in our DFT code (156 atoms): 12 s on one H200."]}